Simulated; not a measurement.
{"formula": "CaMn(CO3)2", "space_group": "R-3", "property": "Raman spectrum", "method": {"name": "harmonic modes at Γ, from force constants by displacements in r²SCAN+U, and Raman tensors by perturbation theory in PBEsol, with Placzek's formula for a powder's areas at 532 nm and 300 K, off resonance", "program": "The DFT code, with our own scripts for the modes, their symmetries and their areas", "known_error": "In our tests on 11 magnets with a gap, ten of them with a U, half of 62 measured Raman lines were met within 1.2%, and nine in ten within 3.8%."}, "notes": ["Strongest means of largest area. Widths aren't calculated, and a narrow line may stand taller.", "At third order the DFT code takes a magnet only in a GGA without a U, whose gap is usually far too narrow, and the response may then be several times too large. So the lines' areas, the permittivity and any longitudinal frequency are unsettled, and nothing that rests on them counts as a value.", "Only a few kinds of bond are examined in naming a mode's motion, so it may also stretch others.", "The magnetic order has less symmetry than the atoms, and the modes are averaged over its domains, so any splitting that it causes is left out.", "Scattering by magnons is left out.", "The remaining notes are on the crystal's structure and ground state.", "In our tests on oxides of divalent Mn or Ni, the gap in r²SCAN with a U was mostly too narrow, by up to 1.8 eV.", "r²SCAN+U can choose the wrong magnetic order, or give one to a crystal that really has none."], "caution": "Some of these results are doubtful; see the notes after them.", "values": {"lines_allowed_by_symmetry": 8, "strongest_line_cm-1": null, "strongest_line_percent_of_area": null, "strongest_line_efficiency_1e-9_per_cm_per_sr": null, "total_efficiency_1e-9_per_cm_per_sr": null, "lines": [{"frequency_cm-1": 167, "symmetry": "Eg", "area_percent_of_strongest": null, "kinetic_energy_and_motion": "O 85%, C 15%; shifts CO₃ groups"}, {"frequency_cm-1": 206, "symmetry": "Ag", "area_percent_of_strongest": null, "kinetic_energy_and_motion": "O 92%; turns CO₃ groups"}, {"frequency_cm-1": 287, "symmetry": "Eg", "area_percent_of_strongest": null, "kinetic_energy_and_motion": "O 97%; turns CO₃ groups"}, {"frequency_cm-1": 343, "symmetry": "Ag", "area_percent_of_strongest": null, "kinetic_energy_and_motion": "O 84%, C 16%; shifts CO₃ groups"}, {"frequency_cm-1": 711, "symmetry": "Eg", "area_percent_of_strongest": null, "kinetic_energy_and_motion": "O 93%; bends CO₃ groups"}, {"frequency_cm-1": 857, "symmetry": "Ag", "area_percent_of_strongest": null, "kinetic_energy_and_motion": "C 76%, O 24%; bends CO₃ groups"}, {"frequency_cm-1": 1093, "symmetry": "Ag", "area_percent_of_strongest": null, "kinetic_energy_and_motion": "O 100%; stretches C–O symmetrically"}, {"frequency_cm-1": 1433, "symmetry": "Eg", "area_percent_of_strongest": null, "kinetic_energy_and_motion": "C 74%, O 26%; stretches C–O antisymmetrically"}], "optical_modes_by_where_symmetry_allows_them": {"Raman": "4Ag + 4Eg", "infrared": "5Au + 5Eu"}, "mean_electronic_permittivity_in_PBEsol": null}, "structure": {"cell": {"a": 4.891, "c": 16.289}, "sites": [["Ca", "3a", 0, 0, 0], ["Mn", "3b", 0, 0, 0.5], ["C", "6c", 0, 0, 0.2454], ["O", "18f", 0.0195, 0.2722, 0.2462]], "relaxed_in": "r²SCAN+U (U = 1.7 eV on Mn)", "starting_structure": "a calculated one from the Open Quantum Materials Database"}, "ground_state": {"method": "r²SCAN+U", "program": "dft", "energy_above_hull_meV_per_atom": 0, "magnetic_order": "antiferromagnetic"}, "notes_on_the_results": {"notes": ["By the unsettled areas, the line of largest area, at 1093 cm⁻¹ and of symmetry Ag, has an efficiency of 227 × 10⁻⁹ per cm and steradian, and 47% of the area of all the lines. Together, they have 482 × 10⁻⁹ per cm and steradian.", "In the vibration at 1093 cm⁻¹, with the largest move of an atom taken as 0.1 Å, the first-order changes of length include +0.10 Å for C–O (1.29 Å long), −0.06 Å for Mn–O (2.19 Å long) and −0.04 Å for Ca–O (2.37 Å long).", "With a least direct gap of only 2.44 eV in PBEsol, the Raman strengths are rough, and in our test a gap of 1.2 eV gave ZnO the wrong strongest line. They grow fast as a gap narrows, so any error in the gap shows in them, and a laser of 2.33 eV that is near the real gap, or above it, gives other strengths, by resonance.", "A separate calculation of its harmonic spectrum, by frozen waves, found no imaginary mode at its own wavevectors."]}, "run_times": {"this_property": ["r²SCAN+U finite-difference Γ-point phonons with their ground state (20 atoms, 40 k-points, spin-polarised): 18 min on 16 vCPUs (AMD EPYC).", "PBEsol single point, 2 runs (20 atoms, 40 k-points, spin-polarised): 13 to 14 s each on 4 vCPUs (AMD EPYC).", "PBEsol single point (20 atoms, 168 k-points, spin-polarised): 16 s on 16 vCPUs (AMD EPYC).", "PBEsol DFPT Raman tensors and χ⁽²⁾ with their ground state (20 atoms, 60 k-points, 96-point k-mesh for the field's response in a reduced basis, spin-polarised): 25 min on 16 vCPUs (AMD EPYC).", "PBEsol single point with band energies, 3 runs (20 atoms, 168 k-points, spin-polarised): from 18 s (bands at 30 k-points) to 34 s (bands at 186 k-points) on 16 vCPUs (AMD EPYC), summing to 71 s.", "Together these used 12 vCPU-hours."]}}